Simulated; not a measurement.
{"formula": "WTe2", "space_group": "P6_3/mmc", "property": "a calculation that gave no result", "of": {"calculation": "the study of a defect in HSE06", "settings": {"put": "Re", "on": "W"}}, "method": {"name": "the study of a defect in HSE06, for the crystal as relaxed in r²SCAN+rVV10", "program": "VASP 6.6.1"}, "notes": ["The remaining notes are on the crystal's structure and ground state.", "A real form can lie above another if it is made at high pressure or temperature. DFT can also misrank two forms, as r²SCAN puts rutile above anatase, and hcp Co above bcc.", "Without spin–orbit coupling, a narrow gap in r²SCAN+rVV10 of a compound of Sb, Te, Hg or Tl can be too wide as well as too narrow.", "With spin–orbit coupling a gap in r²SCAN+rVV10 is usually too narrow, so it needn't be nearer the real one than the gap without."], "caution": "The crystal's structure or ground state is in some doubt; see the notes after the results.", "structure": {"cell": {"a": 3.539, "c": 14.212}, "sites": [["W", "2c", "1/3", "2/3", 0.25], ["Te", "4f", "1/3", "2/3", 0.6234]], "relaxed_in": "r²SCAN+rVV10", "starting_structure": "a calculated one from the Materials Project"}, "ground_state": {"method": "r²SCAN+rVV10", "program": "our DFT code", "energy_above_hull_meV_per_atom": 30, "magnetic_order": "none"}, "notes_on_the_results": {"notes": ["Not enough of the hybrid's runs finished soundly to give an energy.", "The remaining notes are on the crystal's structure and ground state.", "The crystal lies 30 meV per atom above another structure of this formula, one from the Materials Project in space group Pmn2_1."]}, "run_times": {"this_calculation": ["Our DFT code, r²SCAN single point, 2 runs (6 atoms): 4 s (98 k-points) and 4 s (363 k-points) on 4 vCPUs (AMD EPYC 9R45).", "Our DFT code, r²SCAN single point with band energies, 4 runs (6 atoms): from 4 s (98 k-points, bands at 24 k-points) to 9 s (128 k-points, bands at 4 k-points) on 4 vCPUs, summing to 25 s.", "Our DFT code, HSE06 single point with band energies (6 atoms, 128 k-points, bands at 2 k-points): 77 s on 16 vCPUs (Intel Xeon).", "Our DFT code, r²SCAN DFPT Γ-point phonons, permittivity and Born charges with their ground state (6 atoms, 243 k-points, further k-points of its own for the field's response): 71 s on 4 vCPUs (AMD EPYC 9R45).", "pydefect, finite-size charge corrections, 25 runs: 2 to 3 s each on 4 vCPUs (Intel Xeon), summing to 64 s."]}}